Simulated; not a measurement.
{"material": "amorphous Sb₁₈Ge₅S₅₈Te₁₉", "nominal_atomic_percent": {"Ge": 5.0, "S": 58.0, "Sb": 18.0, "Te": 19.0}, "how_its_cells_were_made": "A learned potential (a NEP) cooled 6 melts of about 100 atoms (starting temperature 1200 K) at 0.7 K/ps, under 0.3 GPa, and another, PET-MAD, annealed them. VASP, in r²SCAN+rVV10 without spin, then relaxed each glass's atoms and volume at 0 K. The melts were cooled under a load, which was chosen to bring six trial glasses near their measured densities. So fast a quench leaves more disorder than a real glass has, and the composition may really crystallise or unmix.", "cell": "Number 1 of 6. One cell's values scatter about the glass's.", "atoms_in_the_cell": {"Ge": 5, "S": 58, "Sb": 18, "Te": 19}, "structure": {"method": "A learned potential's quench, last relaxed in r²SCAN+rVV10 by our DFT code.", "cubic_cell_side_angstrom": 14.225, "positions_angstrom": {"Ge": [[9.07, 6.84, 3.68], [5.65, 5.12, 13.84], [9.12, 4.74, 0.63], [6.34, 5.13, 5.01], [3.81, 8.15, 13.88]], "S": [[9.58, 4.96, 12.75], [13.15, 3.72, 0.43], [0.19, 9.79, 13.12], [6.76, 0.16, 2.92], [3.37, 1.14, 10.58], [7.05, 4.0, 0.94], [13.19, 11.83, 9.56], [4.97, 0.68, 11.68], [7.36, 3.32, 4.31], [3.85, 4.29, 0.74], [10.04, 5.19, 4.79], [6.87, 7.06, 4.02], [10.32, 3.31, 1.8], [4.13, 4.83, 4.71], [3.96, 2.32, 0.16], [12.94, 3.17, 4.06], [4.83, 10.27, 3.09], [4.18, 12.05, 6.99], [8.21, 0.07, 5.83], [14.04, 12.35, 2.09], [7.63, 10.65, 6.6], [13.21, 8.8, 2.15], [9.49, 6.84, 1.48], [2.06, 9.26, 6.82], [11.14, 9.71, 7.4], [2.51, 8.44, 1.52], [13.02, 14.14, 13.5], [1.46, 3.09, 6.25], [9.75, 12.91, 8.81], [4.2, 10.28, 13.32], [7.18, 11.51, 0.76], [9.02, 4.58, 9.67], [13.46, 12.65, 5.96], [2.91, 6.21, 7.9], [6.32, 5.49, 7.2], [14.03, 7.48, 8.5], [0.89, 4.13, 0.64], [10.39, 1.93, 7.92], [4.88, 9.14, 8.85], [5.82, 7.29, 0.13], [5.68, 4.58, 11.7], [2.91, 11.81, 10.38], [2.52, 6.9, 12.7], [2.08, 1.65, 3.19], [0.86, 4.19, 9.18], [6.68, 2.18, 9.2], [1.19, 0.15, 8.47], [5.29, 7.69, 10.24], [11.12, 7.0, 10.35], [7.58, 0.72, 13.6], [13.61, 0.27, 5.05], [10.79, 8.42, 13.11], [9.64, 10.04, 13.17], [0.3, 7.18, 10.4], [3.85, 11.98, 2.54], [10.07, 8.67, 4.45], [2.7, 13.52, 13.56], [4.69, 1.38, 5.76]], "Sb": [[4.0, 4.14, 7.15], [10.86, 10.88, 9.58], [11.77, 5.03, 2.98], [2.02, 0.75, 5.46], [12.98, 13.79, 8.09], [12.42, 10.77, 1.04], [8.98, 8.64, 6.71], [8.25, 3.27, 7.72], [9.56, 12.3, 6.35], [1.95, 11.93, 8.08], [2.4, 11.17, 0.53], [0.54, 7.69, 0.18], [7.81, 3.27, 11.39], [1.57, 13.69, 11.27], [5.24, 2.22, 3.53], [1.1, 3.93, 3.93], [4.17, 7.93, 6.74], [13.08, 0.35, 1.87]], "Te": [[0.67, 8.88, 4.84], [12.75, 8.73, 11.37], [11.42, 1.2, 12.33], [8.37, 13.57, 11.78], [11.85, 6.35, 8.12], [7.29, 10.83, 3.03], [10.37, 1.15, 5.58], [10.31, 14.09, 2.26], [7.73, 7.5, 10.31], [13.84, 6.39, 5.36], [5.82, 12.8, 10.59], [7.99, 10.08, 11.28], [10.48, 11.49, 3.14], [5.95, 13.69, 0.84], [5.43, 13.92, 7.91], [12.86, 3.66, 8.46], [1.02, 3.03, 11.43], [12.62, 3.77, 12.05], [1.55, 1.7, 14.22]]}}, "density": {"method": "The volume that VASP's r²SCAN+rVV10 gave after the learned potential's quench.", "known_error": "It was about 4% under the measured density in 32 chalcogenide glasses and films.", "g_per_cm3": 3.95}, "thermal_conductivity": {"method": "Calculated by the harmonic theory of Allen and Feldman, in r²SCAN+rVV10 without spin, by our plane-wave PAW DFT code. That relaxed the cell's atoms again at its volume, to 0.003 eV/Å, and found its force constants by perturbation theory, at 300 eV and Γ. They were interpolated to 4×4×4 wavevectors. The long-ranged forces of the Born charges are left out in this cell, where the filled and empty levels at that k-point, which may be a defect's, lie within 0.5 eV, and the levels there are smeared by 0.05 eV. A mode's diffusivity sums its couplings to the others by the heat flux, and we gave that sum's delta function a Gaussian's standard deviation of 0.46 meV, which is four spacings of the lower half of the modes. The modes have Bose–Einstein statistics, and the structure is frozen at every temperature. Anharmonicity, the long free paths of sound waves, any electrons' heat and a film's interfaces are left out.", "known_error": "It usually reads low, and it failed its check on changes. For about 35 chalcogenide glasses and films at room temperature, it gave a median of about 0.75 of the measured value, and 0.6 to 1.15 for eight in ten. Most bulk selenides read about 0.7, as did Ge₂Sb₂Te₅, the best-measured film, while one laboratory's films and two Te-rich glasses mostly read high. It followed the changes among bulk Ge–Ga–Se glasses, but among like tellurides it did worse than assuming none. Other temperatures are unchecked, and many such glasses soften or crystallise below 600 K.", "cautions": ["Some of these results are doubtful; see the notes after them."], "at_300_k_w_per_m_k": 0.169, "along_x_y_and_z_at_300_k_w_per_m_k": [0.185, 0.158, 0.164], "by_temperature_w_per_m_k": {"100 K": 0.149, "150 K": 0.16, "200 K": 0.165, "250 K": 0.168, "300 K": 0.169, "400 K": 0.171, "500 K": 0.172, "600 K": 0.172}, "notes_on_the_results": {"cautions": ["In this cell, some interpolated modes away from Γ are imaginary, and are left out."]}}, "run_times": ["r²SCAN+rVV10 relaxation, perturbation theory and Allen–Feldman sums in our DFT code (100 atoms): 697 s on 16 vCPUs (AMD EPYC)."]}